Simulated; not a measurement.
{"formula": "La2MgIrO6", "space_group": "R-3", "property": "infrared spectrum", "method": {"name": "PBEsol+U (U = 2.5 eV on Ir), from the harmonic vibrations at Γ and the Born charges", "program": "dft", "known_error": "In our tests of r²SCAN on 200 measured infrared and Raman lines of 41 crystals, half of the frequencies were within 1.6% and nine in ten within 7%, soft ones worst, but no intensity was compared with a measurement; none of those tests was on a magnet or was in PBEsol+U."}, "notes": ["By symmetry, the optical modes are 12Ag, seen in Raman spectra alone; and 15Au, seen in infrared spectra alone.", "Only a few kinds of bond are examined in naming a mode's motion, so it may also stretch others.", "The lines are at their harmonic, transverse frequencies. Stability away from Γ wasn't calculated. Intensities are areas, averaged over directions and for a mole of the formula as it's written. A relative one has the largest as 100, and is null where symmetry forbids the line. Only the main shares of the kinetic energy are given.", "HSE06, or a U, can also open a gap in a crystal that is really a metal, and an insulator's response then doesn't apply to it.", "The remaining notes are on the crystal's structure and ground state.", "Without a U, r²SCAN can turn an insulating oxide or halide with moments into a metal.", "The magnetic orders were compared without spin–orbit coupling, which is strong on Ir, and can change which is lowest.", "r²SCAN can give a metal moments that are too large, or that the real one lacks, and can choose the wrong order."], "caution": "Some of these results are doubtful; see the notes after them.", "values": {"infrared_active_lines": 15, "strongest_line_cm-1": null}, "structure": {"cell": {"a": 5.669, "c": 13.288}, "sites": [["La", "6c", 0, 0, 0.2511], ["Mg", "3a", 0, 0, 0], ["Ir", "3b", 0, 0, 0.5], ["O", "18f", 0.0019, 0.4247, 0.2489]], "relaxed_in": "r²SCAN", "starting_structure": "a calculated one from the Alexandria database"}, "ground_state": {"method": "r²SCAN", "program": "dft", "energy_above_hull_meV_per_atom": 7, "magnetic_order": "ferromagnetic", "kind_of_order_is_decided_in_this_method": false}, "notes_on_the_results": {"notes": ["Those differ slightly, which adds to the error of any difference between the runs, and can by itself fail a check.", "In r²SCAN the gap is under 0.3 eV, so the crystal was relaxed again in PBEsol+U, with a U of 2.5 eV on Ir. These results are for that crystal, and the structure that is given is the one from which it began. The new cell is 1.2% smaller, with the space group P-1, and its gap on the k-mesh is 0.21 eV. Any axes, sites and symmetries in these results are that group's. In PBEsol+U the gap is only 0.18 eV, under the 0.3 eV that we ask of an infrared spectrum. So the spectrum's numbers are only as calculated, and none but the number of lines counts as a value.", "The Born charges, as means over directions and each element's atoms, are 4.36 for La, 2.58 for Mg, 3.00 for Ir and −2.38 for O. A line's dipole needn't follow from the mean Born charges, since their principal values run from 1.92 to 3.77 for Ir and from −3.38 to −1.69 for O.", "The crystal has no gap in r²SCAN, and a separate run found one of 1.21 eV in HSE06. That gap is without spin–orbit coupling, which could narrow or close it.", "The remaining notes are on the crystal's structure and ground state.", "The crystal lies 7 meV per atom above another structure of this formula, one from the Materials Project in space group P2_1/c.", "The magnetic order is undecided, since the lowest states are too close to rank with confidence.", "A distortion to a lower symmetry strains the crystal by up to 1.0% and shifts atoms by up to 0.05 Å, which is averaged out in the structure that is given."]}, "run_times": {"this_property": ["PBEsol+U single point, 9 runs (10 atoms, spin-polarised): from 9 s to 41 s (both of those: 80 k-points) on 4 vCPUs (Intel Xeon), summing to 2.3 min.", "PBEsol+U single point (10 atoms, 384 k-points, spin-polarised): 23 s on 16 vCPUs (Intel Xeon).", "PBEsol+U search for the lowest filling of the orbitals, 2 runs (10 atoms, 3×3×3 k-mesh, spin-polarised, light settings): 11 to 50 s each on 4 vCPUs (Intel Xeon).", "PBEsol+U relaxation, 2 runs (10 atoms, spin-polarised): 34 s (150 k-points, 11 steps) and 40 s (7×7×7 k-mesh, 2 steps) on 16 vCPUs (Intel Xeon).", "PBEsol+U single point (10 atoms, 48 k-points, spin-polarised, light settings): 51 s on 4 vCPUs (Intel Xeon).", "PBEsol+U single point with band energies, 3 runs (10 atoms, 7×7×7 k-mesh, spin-polarised): from 18 s (bands at 507 k-points) to 23 s (bands at 15 k-points) on 16 vCPUs (Intel Xeon), summing to 62 s.", "PBEsol+U DFPT Γ-point phonons, permittivity and Born charges with their ground state (10 atoms, 7×7×7 k-mesh, further k-points of its own for the field's response, spin-polarised): 6.0 min on 16 vCPUs (Intel Xeon).", "Together these used 2.6 vCPU-hours."]}}